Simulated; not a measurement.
{"formula": "CaCd4", "space_group": "Immm", "property": "optical response and colour of a metal", "method": {"name": "r²SCAN", "program": "dft", "known_error": "In our tests on 21 metals, its reflectance near 633 nm missed the measured one by 4 percentage points in the median, but by 19 to 28 in copper, TiN and AuAl₂, and in an earlier test by 38 in VN."}, "notes": ["The spectrum is that of independent particles, without local fields or spin–orbit coupling. The free electrons' damping isn't calculated, but taken as 0.1 eV. The transitions between bands are smeared by 0.1 eV, and their lifetimes, which would smooth peaks and dips, are left out.", "A reflectance is a flat surface's at normal incidence, and the colour is that of its mirror reflection in daylight. They and ε are means over polarisations. The film is free-standing and has that mean ε, and the sunlight is AM1.5G. The sphere is far smaller than the wavelength, and a value for a range is a mean over photon energy. The dip is the lowest clear local minimum from 390 to 750 nm, and its place is only rough.", "The lowest plasmon is taken as the first energy at which ε₁ rises through zero with an ε₂ under 2, or under 5 if that zero is sharp. The strongest peak of energy loss can lie far higher. Over 8 eV ε₁ often grazes zero, so the plasmon can be many eV wide, and another zero could have counted. Its energy hasn't been tested against measurement."], "caution": "The crystal's structure or ground state is in some doubt; see the notes after the results.", "values": {"unscreened_plasma_energy_of_free_electrons_eV": 5.83, "least_unscreened_plasma_energy_over_polarisations_eV": 4.75, "polarisation_of_plasmon_and_onset": "along a", "lowest_plasmon_eV": 8.5, "interband_onset_eV": null, "reflectance_percent": {"450 nm": 62, "550 nm": 65, "633 nm": 66, "650 nm": 67}, "permittivity_at_633_nm": {"ε1": -10, "ε2": 18}, "dip_in_reflectance": {"wavelength_nm": 430, "reflectance_percent": 60}, "interband_ε2": {"0.5 eV": 50, "0.75 eV": 34, "1 eV": 22, "1.25 eV": 31, "1.5 eV": 30, "2 eV": 17, "3 eV": 11, "5 eV": 2.4}, "plasmonic_quality_−ε1/ε2_at_633_nm": 0.59, "colour_CIELAB": {"L*": 84, "a*": 0, "b*": 2, "C*": 2}, "sunlight_absorbed_by_an_opaque_piece_percent": 30, "daylight_through_a_10_nm_film_percent": 24, "width_of_hyperbolic_range_eV": 0.0, "absorption_of_a_small_sphere_in_water_um2_per_um3": {"400 to 700 nm": 17, "700 to 1350 nm": 4.1}, "mean_interband_ε2_from_800_to_2500_nm": 31}, "structure": {"cell": {"a": 3.687, "b": 4.811, "c": 13.595}, "sites": [["Ca", "2a", 0, 0, 0], ["Cd", "4i", 0, 0, 0.3961], ["Cd", "4j", 0.5, 0, 0.2208]], "relaxed_in": "r²SCAN", "starting_structure": "a calculated one from the Alexandria database"}, "ground_state": {"method": "r²SCAN", "program": "dft", "energy_above_hull_meV_per_atom": 20, "magnetic_order": "none"}, "notes_on_the_results": {"notes": ["The free electrons' plasma energy is 5.83 eV (6.3 along a, 6.3 along b and 4.7 along c). The plasmon is given for light polarised along a, where the crystal conducts best. With the transitions between bands, the lowest plasmon lies at 8.50 eV, where that polarisation's ε₁ rises through zero and ε₂, with the free electrons' part, is 0.55.", "Up to 8 eV, the mean ε₂ of the transitions between bands has a local peak of 30 at 1.4 eV. For light polarised along a, the ε₂ of the transitions between bands is already over 1 at 0.3 eV, the lowest energy that is looked at, so no onset is given. A clear window, in which it stays under 1 just above the plasmon, is looked for only where the plasmon lies under 5 eV.", "At 633 nm, depending on the polarisation, it reflects 65% along a, 69% along b and 64% along c, a contrast of 6 points by the unrounded values.", "The absorption of a small sphere of it in water has no strong, clear peak between 0.5 and 5 eV, but rises to 225 μm² per μm³ by 5 eV. The sphere's plasmon needs ε₁ near −3.5 and a small ε₂.", "From 1.00 eV to 1.27 eV, ε₁ is negative for one polarisation and positive for another. But to count as hyperbolic it has to be larger in size than ε₂ in both, and no such range is 0.05 eV wide. Within that stretch it comes nearest at 1.12 eV, where ε is −34 + 18i along a, −17 + 25i along b and 17 + 34i along c.", "The remaining notes are on the crystal's structure and ground state.", "Another structure of this formula, one built by analogy with a form of EuIn₄, in space group C2/m, lies 18 meV per atom below the crystal."]}, "run_times": {"this_property": ["r²SCAN single point with independent-particle optics (5 atoms, 480 k-points, 240-point k-mesh for the optics, 87 bands, k·p interpolation between the k-points): 1.7 min on 4 vCPUs (Intel Xeon)."]}}